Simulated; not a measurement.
{"formula": "MnPd5Sn3", "space_group": "P6_3/mcm", "property": "orbital make-up of the electronic states", "method": {"name": "r²SCAN, with Löwdin's projections of the states", "program": "our DFT code", "known_error": "In our tests on 61 crystals, our DFT code and VASP agreed within 0.05 eV on a centre and 1 point on a share nine times in ten, but another choice of orbitals often changes a share by 10 to 60% of itself, and typically moves a centre by 0.1 eV, or by 0.3 for an early metal's d and 0.7 for a metal's p."}, "notes": ["Our DFT code projects the states on free atoms' orbitals, made orthogonal by Löwdin's method, and our own script averages over energy, so counts and shares are approximate.", "A shell's centre is the mean energy of the middle 80% of its filled states, over all its element's atoms, and its marks are the means around their 10% and 90% points. Its count includes its share of the bonds, so a formally empty shell has one too.", "Energies are from the Fermi level, and states are counted down to −12 eV, or −17 for Sn 5s and Sn 5p. A shell may have gaps between its marks, so its centre is a mean and needn't be a level. Weight in a distant band can pull a mark far out, and the centre too.", "Densities of states are of both spins, and are converged to about 5%, except beside narrow peaks and in dips. Those at the Fermi level are averaged over about 0.1 eV, so beside a steep edge they take in its tail.", "The rest of the states lies in shells that aren't named, such as most elements' outer s, or in no orbital, as between the atoms. Most metals' empty p shells aren't projected on, so their neighbours' counts and shares take in part of that weight.", "These states are calculated without spin–orbit coupling, which would split Sn 5p.", "The remaining notes are on the crystal's structure and ground state.", "r²SCAN can give a metal moments that are too large, or that the real one lacks, and can choose the wrong order."], "structure": {"cell": {"a": 7.867, "c": 5.695}, "sites": [["Mn", "2b", 0, 0, 0], ["Pd", "4d", "1/3", "2/3", 0], ["Pd", "6g", 0.3037, 0, 0.25], ["Sn", "6g", 0.6408, 0, 0.25]], "relaxed_in": "r²SCAN", "starting_structure": "a calculated one from the Alexandria database"}, "values": {"filled_shells": {"Mn 3d": {"electrons_per_atom": 5.5, "centre_eV": -3.12, "lower_mark_eV": -4.8, "upper_mark_eV": -1.4}, "Pd 4d": {"electrons_per_atom": 9.4, "centre_eV": -3.34, "lower_mark_eV": -5.0, "upper_mark_eV": -1.7}, "Sn 5s": {"electrons_per_atom": 1.4, "centre_eV": -8.2, "lower_mark_eV": -9.8, "upper_mark_eV": -2.5}, "Sn 5p": {"electrons_per_atom": 2.7, "centre_eV": -3.82, "lower_mark_eV": -6.3, "upper_mark_eV": -0.6}}, "states_at_the_fermi_level_per_eV_per_atom": 0.28, "mean_states_per_eV_per_atom_in_ranges_from_the_fermi_level": {"−1.5 to 0 eV": 0.48, "−0.3 to 0 eV": 0.38, "0 to 0.3 eV": 0.27, "0 to 1.5 eV": 0.34}, "shares_at_the_fermi_level_percent": {"Pd 4d": 38, "Sn 5p": 37, "Mn 3d": 9, "Sn 5s": 6, "the rest": 11}, "states_at_the_fermi_level_per_eV_per_atom_of_its_element": {"Mn 3d": 0.21, "Pd 4d": 0.19, "Sn 5s": 0.048, "Sn 5p": 0.31}}, "ground_state": {"method": "r²SCAN", "program": "our DFT code", "energy_above_hull_meV_per_atom": 46, "magnetic_order": "ferromagnetic"}, "notes_on_the_results": {"notes": ["Within 1.5 eV of the Fermi level the density of states, per eV and atom and averaged over about 0.1 eV, is highest (0.81) at the lower end of that range. Within 1.5 eV of the Fermi level it is lowest (0.26) at +0.25 eV."]}, "run_times": {"this_property": ["Our DFT code, r²SCAN single point with density of states (18 atoms, 150 k-points, 1,200-point k-mesh for the density of states, spin-polarised): 3.0 min on 16 vCPUs (Intel Xeon)."]}}